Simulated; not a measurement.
{"formula": "Be2GeSiP4", "space_group": "I-4", "property": "large polarons", "method": {"name": "r²SCAN, by Fröhlich's model and Feynman's solution of it, from the band masses, the Born charges and the vibrations at Γ", "program": "dft", "known_error": "In our tests on six simple semiconductors and halides, the electrons' coupling lay within 20% of the value that follows from measurements in five (listed by Devreese, arXiv:cond-mat/0004497) and was half of it in CuCl (whose measured phonon we took from memory), and holes, edges of d or f bands and compounds of Pb, Bi or Po weren't tested."}, "notes": ["Masses are in electron masses, at the polar phonons' energy from each band edge, and α is the Fröhlich coupling. The model leaves out short-range forces, which can trap a carrier whatever its α.", "Here k is in the reciprocal vectors of the cell that is given."], "caution": "Some of these results are doubtful; see the notes after them.", "structure": {"cell": {"a": 5.151, "c": 10.295}, "sites": [["Be", "2a", 0, 0, 0], ["Be", "2c", 0, 0.5, 0.25], ["Ge", "2b", 0, 0, 0.5], ["Si", "2d", 0, 0.5, 0.75], ["P", "8g", 0.2306, 0.2437, 0.1274]], "relaxed_in": "r²SCAN", "starting_structure": "a calculated one from the Open Quantum Materials Database"}, "values": {"electron_frohlich_coupling": 0.117, "electron_polaron_binding_meV": 6.6, "electron_polaron_mass_m_e": 0.37, "hole_frohlich_coupling": 0.141, "hole_polaron_binding_meV": 8.0, "hole_polaron_mass_m_e": 0.41, "mean_longitudinal_polar_phonon_meV": 56}, "ground_state": {"method": "r²SCAN", "program": "dft", "energy_above_hull_meV_per_atom": 0, "magnetic_order": "none"}, "notes_on_the_results": {"notes": ["ε∞ is 9.15 and ε₀ is 10.3, and 1/ε∞ − 1/ε₀, as a mean over directions, is 0.0125. The longitudinal polar modes that screen most lie between 26 and 76 meV.", "Electrons, at the zone-boundary point k = (0, 0, 1): the conductivity mass is 0.37, and α uses ⟨√m⟩² = 0.35. Summed over the polar modes, α is 0.12, and with a mean phonon of 56 meV the length √(ħ/2mω) is 14.0 Å. The polaron is bound by 6.6 meV, and its mass is 0.37.", "Holes, at Γ: the conductivity mass is 0.40, and α uses ⟨√m⟩² = 0.51, over 2 bands. Summed over the polar modes, α is 0.14, and with a mean phonon of 56 meV the length √(ħ/2mω) is 11.5 Å. The polaron is bound by 8.0 meV, and its mass is 0.41. By direction and band, the masses run from about 0.14 to 3.0 or more, so one mass stands for them only roughly.", "Each band within 0.12 eV of an edge is calculated out to 0.4 Å⁻¹ from it, and interpolated smoothly between the calculated directions. The conductivity mass is from the carriers' mean squared speed in those bands, by Boltzmann's weights. Their kT is set to two fifths of the phonons' energy, so that a parabolic band's current would be carried at that energy.", "For the coupling and the range of masses, a band is taken as a parabola in each direction, which understates α and the polaron's mass where it flattens further out. Where it doesn't reach the phonons' energy, the parabola is fitted where it comes nearest to that, and is rough. In the coupling, a split-off band counts by its Boltzmann factor at 300 K, or is left out if it's over 0.04 eV away and flat in some direction. A polaron's mass is the conductivity mass times the factor that Feynman's whole solution gives for the ellipsoid that best fits its band.", "With so narrow a calculated gap, ε∞ and a light band's mass can be far off, and the polarons' values with them.", "The remaining notes are on the crystal's structure and ground state.", "At its size, the gap in r²SCAN is typically 20 to 40% too narrow, by our tests, and can be under half the real one."]}, "run_times": {"this_property": ["r²SCAN DFPT Γ-point phonons, permittivity and Born charges with their ground state (8 atoms, 128 k-points, 128-point k-mesh for the field's response in a reduced basis): 1.8 min on 16 vCPUs (AMD EPYC).", "r²SCAN single point with band energies, 4 runs (8 atoms, 75 k-points): from 4 s (bands at 25 k-points) to 30 s (bands at 169 k-points) on 4 vCPUs, summing to 45 s.", "Together these used 32 vCPU-minutes."]}}